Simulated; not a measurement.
{"series": "Ions by the loss of F from HfF(OH)ₙ, in the gas", "what_changes": "the number of OH ligands, n", "about": "These values are gathered from the members' own records, and the series may have further members that aren't given here. A pair of members is compared in the methods that have both. The methods disagree on it if two put it in opposite orders, each by more than any stated margin, and it's otherwise too close to tell if one is within that margin. Signs are counted likewise. A percentage is null where the mean size is within the margin. Agreement between methods doesn't show that they're right.", "quantities": [{"quantity": "the threshold at 0 K of dissociative attachment, with the electron on what is lost, in eV", "methods_and_checks": ["A threshold is the least energy that an electron has to bring for the parts at rest, with no barrier or resonance calculated, and a negative one means that the step gives out energy. Single points in PySCF, in a triple-zeta basis with diffuse functions (quadruple zeta for CCSD(T)), on ωB97X-D3(BJ) structures, with a shared spin–orbit shift and, unless the value is vertical, zero-point energy. A member may never have been made. Each ion has the lowest form that any start reached. Other isomers weren't searched for, and may lie lower. Thresholds of attachment aren't checked against measurements."], "members": [{"member": "e⁻ + HfF → Hf + F⁻", "note": "One determinant may give only part of the spin–orbit lowering of the free Hf, so thresholds that produce it may be too high.", "ωB97M-V": 3.53, "PBE0-D3(BJ)": 3.53, "r²SCAN-D4": 3.61, "B2GP-PLYP-D3(BJ)": 3.52, "CCSD(T)": 3.59}, {"member": "e⁻ + HfF(OH)2 → Hf(OH)2 + F⁻", "ωB97M-V": 3.23, "PBE0-D3(BJ)": 3.5, "r²SCAN-D4": 3.9, "B2GP-PLYP-D3(BJ)": 3.31, "CCSD(T)": 3.22}, {"member": "e⁻ + HfF(OH)3 → Hf(OH)3 + F⁻", "ωB97M-V": 3.61, "PBE0-D3(BJ)": 3.54, "r²SCAN-D4": 3.6, "B2GP-PLYP-D3(BJ)": 3.57, "CCSD(T)": 3.59}], "agreement": {"margin": 0.05, "all methods": {"on_each_member's_sign": {"agree": 3, "disagree": 0}, "on_each_pair's_order": {"agree": 0, "disagree": 2, "too_close_to_tell": 1}}, "PBE0-D3(BJ) against ωB97M-V": {"on_each_member's_sign": {"agree": 3, "disagree": 0}, "on_each_pair's_order": {"agree": 0, "disagree": 0, "too_close_to_tell": 3}, "mean_difference": 0.0667, "mean_absolute_difference_as_percent_of_the_mean_size": 3.3, "mean_absolute_difference_in_changes_between_members_as_percent_of_their_mean_size": 89.5}, "r²SCAN-D4 against ωB97M-V": {"on_each_member's_sign": {"agree": 3, "disagree": 0}, "on_each_pair's_order": {"agree": 0, "disagree": 2, "too_close_to_tell": 1}, "mean_difference": 0.247, "mean_absolute_difference_as_percent_of_the_mean_size": 7.3, "mean_absolute_difference_in_changes_between_members_as_percent_of_their_mean_size": 178.9}, "B2GP-PLYP-D3(BJ) against ωB97M-V": {"on_each_member's_sign": {"agree": 3, "disagree": 0}, "on_each_pair's_order": {"agree": 2, "disagree": 0, "too_close_to_tell": 1}, "mean_difference": 0.01, "mean_absolute_difference_as_percent_of_the_mean_size": 1.3, "mean_absolute_difference_in_changes_between_members_as_percent_of_their_mean_size": 31.6}, "CCSD(T) against ωB97M-V": {"on_each_member's_sign": {"agree": 3, "disagree": 0}, "on_each_pair's_order": {"agree": 2, "disagree": 0, "too_close_to_tell": 1}, "mean_difference": 0.01, "mean_absolute_difference_as_percent_of_the_mean_size": 0.9, "mean_absolute_difference_in_changes_between_members_as_percent_of_their_mean_size": 21.1}}}, {"quantity": "the threshold at 0 K of dissociative ionisation, in eV", "methods_and_checks": ["A threshold is the least energy that an electron has to bring for the parts at rest, with no barrier or resonance calculated, and a negative one means that the step gives out energy. Single points in PySCF, in a triple-zeta basis with diffuse functions (quadruple zeta for CCSD(T)), on ωB97X-D3(BJ) structures, with a shared spin–orbit shift and, unless the value is vertical, zero-point energy. A member may never have been made. Each ion has the lowest form that any start reached. Other isomers weren't searched for, and may lie lower. The check that follows covers only the members that are marked as within it. On 16 measured thresholds of dissociative ionisation (of halomethanes, three hydrides and three carbonyls), ωB97M-V is off by a mean of 0.25 eV (2.1%), which passes the limit of 3% that was set beforehand, as do its trends."], "members": [{"member": "e⁻ + HfF → Hf⁺ + F + 2 e⁻", "note": "The spin–orbit shift, which is only rough for a transition metal's ions, is 0.19 eV for this value. In ωB97M-V, Hf⁺ is a mixture of spins (⟨S²⟩ is 0.91, against 0.75 for a pure doublet), and no energy is corrected for that. Its own record has more doubts.", "ωB97M-V": 13.32, "PBE0-D3(BJ)": 13.32, "r²SCAN-D4": 13.45, "B2GP-PLYP-D3(BJ)": 13.37, "CCSD(T)": 13.37}, {"member": "e⁻ + HfF(OH)2 → Hf(OH)2⁺ + F + 2 e⁻", "ωB97M-V": 13.23, "PBE0-D3(BJ)": 13.09, "r²SCAN-D4": 13.29, "B2GP-PLYP-D3(BJ)": 13.21, "CCSD(T)": 13.29}, {"member": "e⁻ + HfF(OH)3 → Hf(OH)3⁺ + F + 2 e⁻", "ωB97M-V": 13.32, "PBE0-D3(BJ)": 13.17, "r²SCAN-D4": 13.34, "B2GP-PLYP-D3(BJ)": 13.34, "CCSD(T)": 13.38}], "agreement": {"margin": 0.05, "all methods": {"on_each_member's_sign": {"agree": 3, "disagree": 0}, "on_each_pair's_order": {"agree": 1, "disagree": 0, "too_close_to_tell": 2}}, "PBE0-D3(BJ) against ωB97M-V": {"on_each_member's_sign": {"agree": 3, "disagree": 0}, "on_each_pair's_order": {"agree": 2, "disagree": 0, "too_close_to_tell": 1}, "mean_difference": -0.0967, "mean_absolute_difference_as_percent_of_the_mean_size": 0.7, "mean_absolute_difference_in_changes_between_members_as_percent_of_their_mean_size": 166.7}, "r²SCAN-D4 against ωB97M-V": {"on_each_member's_sign": {"agree": 3, "disagree": 0}, "on_each_pair's_order": {"agree": 1, "disagree": 0, "too_close_to_tell": 2}, "mean_difference": 0.07, "mean_absolute_difference_as_percent_of_the_mean_size": 0.5, "mean_absolute_difference_in_changes_between_members_as_percent_of_their_mean_size": 122.2}, "B2GP-PLYP-D3(BJ) against ωB97M-V": {"on_each_member's_sign": {"agree": 3, "disagree": 0}, "on_each_pair's_order": {"agree": 2, "disagree": 0, "too_close_to_tell": 1}, "mean_difference": 0.0167, "mean_absolute_difference_as_percent_of_the_mean_size": 0.2, "mean_absolute_difference_in_changes_between_members_as_percent_of_their_mean_size": 77.8}, "CCSD(T) against ωB97M-V": {"on_each_member's_sign": {"agree": 3, "disagree": 0}, "on_each_pair's_order": {"agree": 2, "disagree": 0, "too_close_to_tell": 1}, "mean_difference": 0.0567, "mean_absolute_difference_as_percent_of_the_mean_size": 0.4, "mean_absolute_difference_in_changes_between_members_as_percent_of_their_mean_size": 11.1}}}, {"quantity": "the threshold at 0 K of dissociative attachment, with the electron on what remains, in eV", "methods_and_checks": ["A threshold is the least energy that an electron has to bring for the parts at rest, with no barrier or resonance calculated, and a negative one means that the step gives out energy. Single points in PySCF, in a triple-zeta basis with diffuse functions (quadruple zeta for CCSD(T)), on ωB97X-D3(BJ) structures, with a shared spin–orbit shift and, unless the value is vertical, zero-point energy. A member may never have been made. Each ion has the lowest form that any start reached. Other isomers weren't searched for, and may lie lower. Thresholds of attachment aren't checked against measurements."], "members": [{"member": "e⁻ + HfF(OH)2 → Hf(OH)2⁻ + F", "ωB97M-V": 6.46, "PBE0-D3(BJ)": 6.47, "r²SCAN-D4": 6.7, "B2GP-PLYP-D3(BJ)": 6.52, "CCSD(T)": 6.41}, {"member": "e⁻ + HfF(OH)3 → Hf(OH)3⁻ + F", "ωB97M-V": 6.51, "PBE0-D3(BJ)": 6.34, "r²SCAN-D4": 6.55, "B2GP-PLYP-D3(BJ)": 6.46, "CCSD(T)": 6.39}], "agreement": {"margin": 0.05, "all methods": {"on_each_member's_sign": {"agree": 2, "disagree": 0}, "on_each_pair's_order": {"agree": 0, "disagree": 0, "too_close_to_tell": 1}}, "PBE0-D3(BJ) against ωB97M-V": {"on_each_member's_sign": {"agree": 2, "disagree": 0}, "on_each_pair's_order": {"agree": 0, "disagree": 0, "too_close_to_tell": 1}, "mean_difference": -0.08, "mean_absolute_difference_as_percent_of_the_mean_size": 1.4, "mean_absolute_difference_in_changes_between_members_as_percent_of_their_mean_size": null}, "r²SCAN-D4 against ωB97M-V": {"on_each_member's_sign": {"agree": 2, "disagree": 0}, "on_each_pair's_order": {"agree": 0, "disagree": 0, "too_close_to_tell": 1}, "mean_difference": 0.14, "mean_absolute_difference_as_percent_of_the_mean_size": 2.2, "mean_absolute_difference_in_changes_between_members_as_percent_of_their_mean_size": null}, "B2GP-PLYP-D3(BJ) against ωB97M-V": {"on_each_member's_sign": {"agree": 2, "disagree": 0}, "on_each_pair's_order": {"agree": 0, "disagree": 0, "too_close_to_tell": 1}, "mean_difference": 0.005, "mean_absolute_difference_as_percent_of_the_mean_size": 0.8, "mean_absolute_difference_in_changes_between_members_as_percent_of_their_mean_size": null}, "CCSD(T) against ωB97M-V": {"on_each_member's_sign": {"agree": 2, "disagree": 0}, "on_each_pair's_order": {"agree": 0, "disagree": 0, "too_close_to_tell": 1}, "mean_difference": -0.085, "mean_absolute_difference_as_percent_of_the_mean_size": 1.3, "mean_absolute_difference_in_changes_between_members_as_percent_of_their_mean_size": null}}}]}